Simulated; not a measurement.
{"formula": "GaS", "space_group": "P6_3/mmc", "property": "sound speeds, the Debye temperature, and rough estimates of the thermal conductivity", "method": {"name": "Christoffel's equation for sound, starting from the crystal as relaxed in revPBE", "program": "dft", "in_general": "The elastic constants, from strained cells in the ground state's own method, give the speeds and the Debye temperature. Cahill's model gives the conductivity of a glass, and Slack's formula a rough one for the crystal, with no scattering calculated and the anharmonicity guessed from Poisson's ratio. In our test on 51 measured crystals, with r²SCAN's elastic constants, Slack's was typically off by a factor of 2.6, either way. The ground state's own program gives the stresses. Our own scripts fit the elastic constants to them, and apply the published formulas."}, "caution": "Some of these results are doubtful; see the notes after them.", "values": {"longitudinal_sound_speed_of_a_polycrystal_in_km/s": null, "shear_sound_speed_of_a_polycrystal_in_km/s": null, "Debye_mean_of_the_sound_speeds_in_km/s": null, "highest_sound_speed_in_any_direction_in_km/s": null, "lowest_sound_speed_in_any_direction_in_km/s": null, "acoustic_impedance_of_a_polycrystal_in_MRayl": null, "Debye_temperature_from_the_elastic_constants_in_K": null, "least_lattice_thermal_conductivity_at_300_K_by_Cahill's_model_in_W/(m_K)": null, "lattice_thermal_conductivity_at_300_K_by_Slack's_formula_in_W/(m_K)": null}, "structure": {"cell": {"a": 3.663, "c": 20.67}, "sites": [["Ga", "4f", "1/3", "2/3", 0.1898], ["S", "4f", "1/3", "2/3", 0.6374]], "relaxed_in": "revPBE", "starting_structure": "a measured one from the Crystallography Open Database"}, "notes_on_the_results": {"notes": ["Sound, from the elastic constants by the DFT code's revPBE: there are no speeds to give.", "Elastic constants in GPa (atoms relaxed under strains of about 1%, x along a and y in the plane of a and b): C₁₁ = 75.5, C₁₂ = 16.8, C₁₃ = 0.1, C₃₃ = 0.4, C₄₄ = 0.1.", "Hill's mean would give a bulk modulus of 10.5 GPa and a shear modulus of 7.6 GPa. Those may be far off, and don't count as results, since the strain ε₃ costs too little to tell whether the crystal is mechanically stable."], "on_the_method": {"caveats": ["Its layers, chains or molecules are all but unbound in this functional, so its volume probably depends on where the relaxation stopped."]}}, "run_times": {"this_calculation": ["revPBE relaxation in a fixed cell for the elastic constants, 3 runs (8 atoms, 128 k-points): from 10 s (3 steps) to 13 s (1 step) on 4 vCPUs (Intel Xeon), summing to 33 s.", "revPBE relaxation in a fixed cell for the elastic constants, 2 runs (8 atoms, 128 k-points): 9 s (4 steps) and 10 s (5 steps) on 16 vCPUs (Intel Xeon).", "Together these used 7.3 vCPU-minutes."]}}